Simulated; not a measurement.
{"formula": "Ag7PS6", "space_group": "P2_13", "property": "point defect", "of": {"defect": "Cl on S's site", "site": ["S", "4a", 0.9655, 0.9655, 0.9655]}, "method": {"name": "r²SCAN supercell at one k-point, searched from several starting structures in PBEsol, corrected for its size, and set against HSE06's band edges", "program": "VASP 6.6.1, with our DFT code for the band edges and the permittivity, and pydefect 0.10.1 for the correction"}, "notes": ["Only the nearest neighbours are listed, so longer bonds may be left out.", "The remaining notes are on the crystal's structure and ground state.", "r²SCAN puts Cu's and Ag's filled d levels too high, so such a compound's gap is typically 0.6 to 1.1 eV too narrow, and can close."], "caution": "Some of these results are doubtful; see the notes after them.", "structure": {"cell": {"a": 10.433}, "sites": [["Ag", "4a", 0.0983, 0.0983, 0.0983], ["Ag", "12b", 0.016, 0.3499, 0.3226], ["Ag", "12b", 0.0265, 0.762, 0.7608], ["P", "4a", 0.4982, 0.4982, 0.4982], ["S", "4a", 0.2317, 0.2317, 0.2317], ["S", "4a", 0.6132, 0.6132, 0.6132], ["S", "4a", 0.9655, 0.9655, 0.9655], ["S", "12b", 0.1065, 0.6219, 0.1153]], "relaxed_in": "r²SCAN", "starting_structure": "a calculated one from the Materials Project"}, "values": {"stable_charges": null, "transition_levels": null, "formation_energy_with_fermi_level_at_valence_band_top_eV": null, "formation_energy_with_fermi_level_in_mid_gap_eV": null}, "ground_state": {"method": "r²SCAN", "program": "our DFT code", "energy_above_hull_meV_per_atom": 0, "magnetic_order": "none"}, "notes_on_the_results": {"notes": ["Charges from +1 to −1 were calculated, in a supercell of 56 atoms whose images lie 10.4 Å apart. There, at one mean-value k-point, away from Γ, VASP relaxed 14 defect structures with PBEsol, and then, with r²SCAN, the best at each charge that the defect held. A relaxation stops, often at its first step in the second functional, once it is predicted to gain under 4 meV more in the first or 8 meV in the second, and that gain is counted. One that runs out of steps may have up to 50 meV left. The size correction (after Kumagai and Oba) uses a static permittivity of 15.8. Of three sites it is on the one that is lowest at a charge of +1, by 0.44 and 0.67 eV in PBEsol. Its other charges were started only there, and on another site its levels may differ. Of the four sites that S has, only three were calculated.", "The band edges are HSE06's, by our DFT code, 2.0 eV apart. Aligned by the mean electrostatic potential, HSE06's valence-band top lies 0.50 eV below r²SCAN's, and its conduction-band bottom 0.15 eV above r²SCAN's, whose gap is 1.32 eV with the supercell's settings. Unless it is said below, a deep level stays put while those edges move, so its depth changes by that edge's shift.", "The defect's levels aren't settled, since at a charge of −1 the whole cell rearranged. Started from the same rearrangement, the perfect supercell gains nothing that matters in PBEsol, so the rearrangement is the defect's own, and reaches too far for this cell.", "The study goes on without counting those runs of the defect, so none of the numbers below is settled. As the Fermi level rises through the gap, the defect's charge goes from +1 to 0. (+1/0) is shallow: no deeper state of its electron was found, and a hydrogen-like model with a calculated band mass of 0.24 free-electron masses binds it by roughly 0.013 eV.", "At a charge of +1, it has 3 Ag at 2.47 to 2.98 Å, where S had 4 Ag at 2.40 to 2.53 Å (of which 1 Ag is now 3.09 Å away), and lies 0.3 Å off the site, and one Ag atom has moved 1.1 Å off its site.", "Formation energy, not settled: 0.28 eV with the Fermi level in mid-gap (−0.70 eV at the valence-band top and 1.25 eV at the conduction-band bottom), under the conditions of growth that favour the defect most, with chemical potentials, counted from the elements at 0 K, of −1.29 eV for Cl and −0.40 eV for S, in equilibrium with elemental Ag and solid Ag₅PS₄Cl₂ from the Materials Project. Where the energy is below zero, the defect would form until it had moved the Fermi level.", "At a charge of −1 at least one starting structure didn't settle, or rearranged the whole cell, and is left out.", "These further numbers aren't settled. Another state at a charge of −1 isn't counted, since the whole cell rearranged. If it is counted, then by r²SCAN's own states, at +1, 0 and −1, (+1/−1) lies 0.13 eV below the conduction-band bottom."], "on_the_method": {"known_error": "Twenty donors' levels were 0.15 eV from measured ones on average, but the seven deeper than 0.1 eV were 0.4 off and the worst 1.4; formation energies were 0.5 eV off for Schottky and Frenkel pairs, nearly all in halides, and a like calculation of neutral oxygen vacancies was 0.8 eV off."}}, "run_times": {"this_property": ["Our DFT code, r²SCAN single point (56 atoms, 3×3×3 k-mesh): 22 s on 16 vCPUs (AMD EPYC).", "Our DFT code, HSE06 single point with band energies (56 atoms, 4 k-points, bands at 2 k-points): 5.5 min on 32 vCPUs (AMD EPYC).", "Our DFT code, r²SCAN single point with band energies (56 atoms, 3×3×3 k-mesh, bands at 4 k-points): 27 s on 16 vCPUs (AMD EPYC).", "Our DFT code, r²SCAN DFPT Γ-point phonons, permittivity and Born charges with their ground state (56 atoms, 3×3×3 k-mesh, further k-points of its own for the field's response): 13 min on 16 vCPUs (AMD EPYC).", "Our DFT code, r²SCAN DFPT Γ-point phonons with their ground state (56 atoms, 5×5×5 k-mesh): 32 min on 16 vCPUs (AMD EPYC).", "pydefect, finite-size charge corrections, 14 runs: 2 to 3 s each on 4 vCPUs, summing to 32 s.", "Its runs, timed or not, include those on the perfect crystal, and any on an element, but not those behind its hull of competing phases."]}}